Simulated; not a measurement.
{"film": "amorphous In–Ga–Zn oxide (In:Ga:Zn = 2:1:2)", "defect": "one added H", "method": "Plane-wave PAW DFT in VASP 6.6.1, with the potentials In_d, Ga_d_GW, Zn, O and H, at 450 eV, in a periodic amorphous cell of about 72 metal atoms, made self-consistent at the one k-point (¼, ¼, ¼). Each run begins with a rough one in PBEsol, which in a charged cell gives a BRMIX warning, as it starts from neutral atoms. Every run is a single point at a structure that r²SCAN relaxed in our DFT code, in a cell that a learned potential had quenched. A defect's structure is a minimum from a search about one site. It needn't be the lowest there, nor its charge the stable one. The cell has one defect for about 100 O, and a uniform background cancels any charge. Its O are matched to the perfect film's by the least movement, which also names any vacant site, and a distance from the defect is from the nearest of that site and its H. r²SCAN and LAK are meta-GGAs, and HSE06 is a screened hybrid. A quadrupole coupling, as NMR sees it, is C_Q = eQV_zz/h, where V_zz is the largest principal value in size of the electric field gradient at the nucleus, with the atoms at rest and no spin. η is that tensor's asymmetry, from 0 to 1, and near 1 the sign of C_Q means little. Q is 2.85783 for ²H, −25.58 for ¹⁷O, 772 for ¹¹⁵In, 107 for ⁷¹Ga and 122 for ⁶⁷Zn, in mb (Pyykkö, Mol. Phys. 116, 1328, 2018), the last good to 8%. The cores are frozen, so their polarisation is left out. The atoms described are any H, any hydroxyl's O, the nearest metal to any H on metal and, where electrons are trapped, the nearby metal or pair of metals whose spheres gain most s electrons in r²SCAN. Beside an H, those must also match the metals that hold the electrons in our DFT code. If that leaves no O or no metal, the most changed one is added, which is that within 4 Å whose 1s level the defect moves most, up or down. In, Ga and Zn count as bonded to O within 2.65, 2.35 and 2.5 Å, and to H within 2.45, 2.2 and 2.25, and H to O within 1.3.", "film's_making": "The film is modelled by 7 cubic, periodic and stoichiometric cells of 161 atoms, with no surface and no hydrogen of their own. A learned potential cooled each from a melt, at 10 K/ps from 1,900 to 700 K, at no pressure. 1 more of this film's cells was dropped for beginning to crystallise. r²SCAN relaxed the cells to zero pressure, though a cube keeps a shear stress of about 1 GPa, and aged them: it put a vacancy (neutral, and +2) or a proton at each O, or a hydride beside each metal atom, relaxed, undid that and relaxed again, and kept any form that was over 0.04 eV lower with no O–O or metal–metal bond. A wider search can still find lower ones. A sputtered or ALD film isn't made so, and its structure may differ.", "known_errors": "Against PySCF's r²SCAN with all electrons in 11 small molecules, the gradients at In, Ga and Zn were on average 10 to 12% too small with the usual potentials, and 2 to 4% with semicore ones, which free the next s and p shells. With either they were about 4% too small at O, and 3% too large at H. In four cells of amorphous InGaZnO₄, semicore potentials raised In's by 10%, Ga's by 9% and Zn's by 4%. No value here is corrected for that. In five defects' cells with the usual potentials, a cutoff of 600 eV or four k-points moved an element's in r²SCAN by under 1% on average. No larger cell was tried, and no second code has repeated a film.", "lab_check": "Against seven measured couplings of Zn, Ga and O in crystalline oxides and hydroxides, r²SCAN's median miss was 20%, which misses our bar of 15%, LAK's 20% and HSE06's 18%. r²SCAN's were 20 to 26% too small at three Ga, 43% at the one Zn, and up to 17% too large at three O. With semicore potentials, which we tried afterwards, its median miss was 18%. We found none at In or H, or in a film.", "series": "Quadrupole couplings: added H atoms in amorphous In–Ga–Zn oxide (In:Ga:Zn = 2:1:2)", "cell": {"name": "cell 4, site 117", "atoms_with_no_defect": "In28 Ga14 Zn28 O91", "side_Å": 12.72, "film's_density_g/cm³": 6.03}, "charge": "−1", "hydrogen_is": "a hydroxyl", "atoms_within_4_Å_of_the_defect_or_described_below,_by_their_numbers_in_this_cell,_xyz_in_Å": "H 161: 0.00 0.00 0.00; O 104: 0.93 0.29 0.07; O 155: -1.57 -0.81 -0.40; Zn 49: 1.96 -1.31 -0.56; Zn 56: -0.51 2.33 -0.46; Zn 47: -0.50 -2.32 -1.14; O 160: -1.42 1.85 1.23; O 111: 0.77 -2.63 0.39; In 22: 1.50 1.73 1.71; O 90: 0.18 2.00 -2.24; In 9: -2.69 0.12 1.40; O 117: 0.96 -1.72 -2.42; In 1: -0.06 -2.14 2.31; Ga 34: -2.77 -0.15 -1.62; O 126: 1.30 3.08 -0.03; O 125: -1.58 -0.88 2.92; O 79: 3.70 -0.56 -0.11; O 139: -3.72 0.91 -0.42; In 0: 2.16 2.59 -2.06; Zn 46: 2.01 -0.11 3.50", "about_this_form": ["In r²SCAN this form's highest filled level lies over the conduction edge or within 0.3 eV of it, so in a larger cell the band may take its electrons.", "Its H is bonded as at charge +1, and metals nearby trap the two further electrons. Except in Ga-rich films with no In, such forms nearly always lie over their site's form at +1 in HSE06, even with the Fermi level at the conduction edge.", "The film doesn't go back once this defect is undone, so its changes include a lasting rearrangement."], "nuclei": [{"nucleus": "²H of atom 161", "is": "a hydroxyl's H", "neighbours_(and_how_many_O_each_metal_has)": "nearest O at 0.981 and 1.81 Å; its O has Zn at 2.01 Å (5 O), In at 2.25 Å (4 O)", "C_Q_MHz": {"r²SCAN": 0.244, "LAK": 0.244, "HSE06": 0.247}, "η": {"r²SCAN": 0.08, "LAK": 0.08, "HSE06": 0.08}}, {"nucleus": "¹⁷O of atom 104", "is": "a hydroxyl's O", "neighbours_(and_how_many_O_each_metal_has)": "Zn at 2.01 Å (5 O), In at 2.25 Å (4 O); H at 0.981 Å", "from_the_defect_Å": 0.98, "in_the_perfect_film": "Zn at 1.90 Å (4 O), In at 2.03 Å (4 O), In at 2.22 Å (6 O)", "moved_from_there_Å": 2.07, "in_the_perfect_film_in_r²SCAN": {"C_Q_MHz": 5.5, "η": 0.97}, "C_Q_MHz": {"r²SCAN": -5.64, "LAK": -5.97, "HSE06": 5.85}, "η": {"r²SCAN": 0.97, "LAK": 0.85, "HSE06": 0.99}}, {"nucleus": "¹¹⁵In of atom 22", "is": "a metal with a share of the trapped electrons", "neighbours": "O at 2.16, 2.17, 2.21 and 2.25 Å; nearest metal Zn at 2.62 Å", "from_the_defect_Å": 2.85, "in_the_perfect_film": "O at 2.03, 2.06, 2.08 and 2.08 Å; nearest metal Zn at 3.03 Å", "moved_from_there_Å": 0.3, "s_electrons_gained_in_r²SCAN": 0.09, "in_the_perfect_film_in_r²SCAN": {"C_Q_MHz": -170, "η": 0.71}, "C_Q_MHz": {"r²SCAN": -198, "LAK": -215, "HSE06": -219}, "η": {"r²SCAN": 0.57, "LAK": 0.51, "HSE06": 0.53}}, {"nucleus": "⁶⁷Zn of atom 46", "is": "a metal with a share of the trapped electrons", "neighbours": "O at 1.92, 1.98 and 2.07 Å; nearest metal In at 2.62 Å", "from_the_defect_Å": 4.04, "in_the_perfect_film": "O at 1.87, 1.90, 1.99 and 2.09 Å; nearest metal Zn at 2.88 Å", "moved_from_there_Å": 0.33, "s_electrons_gained_in_r²SCAN": 0.05, "in_the_perfect_film_in_r²SCAN": {"C_Q_MHz": 29.1, "η": 0.76}, "C_Q_MHz": {"r²SCAN": 15.3, "LAK": 16.0, "HSE06": 16.9}, "η": {"r²SCAN": 0.6, "LAK": 0.44, "HSE06": 0.41}}], "other_atoms_within_4_Å": {"columns": "the atom (and its neighbours), its distance from the defect in Å, C_Q in MHz in the perfect film in r²SCAN, the same here in r²SCAN, LAK and HSE06, and η here in r²SCAN", "rows": ["O 155 (InGaZn) 1.81 4.58 4.17 3.93 4.38 0.17", "Zn 49 (5 O, was 4 O) 2.43 -24.9 17.6 17.9 18.0 0.92", "Zn 56 (4 O) 2.43 -24.8 -23.8 -24.3 -25.0 0.81", "Zn 47 (4 O) 2.63 14.3 -11.8 -12.0 -12.2 0.85", "O 160 (InGaZn) 2.64 4.63 4.71 4.46 4.94 0.41", "O 111 (In2Zn2) 2.77 2.29 2.39 2.21 2.53 0.76", "O 90 (InZn2) 3.00 4.16 4.89 4.54 5.14 0.76", "In 9 (6 O) 3.04 189 216 214 225 0.31", "O 117 (In2Zn2) 3.11 3.27 3.06 2.77 3.31 0.96", "In 1 (5 O, was 6 O) 3.15 -214 244 242 257 0.76", "Ga 34 (4 O) 3.22 -21.2 -21.1 -21.1 -22.2 0.15", "O 126 (In3Zn) 3.34 -3.11 -2.15 -2.00 -2.31 0.78", "O 125 (In2Ga) 3.44 5.91 5.86 5.50 6.09 0.19", "O 79 (InZn3) 3.74 -2.79 -2.34 -2.30 -2.39 0.74", "O 139 (InGaZn2) 3.85 -1.43 1.54 1.51 1.53 0.92", "In 0 (5 O) 3.95 251 -275 -272 -294 0.66"]}, "run_times": ["r²SCAN ground state, with core levels and field gradients, in VASP, 2 runs (161 to 162 atoms): 521 to 863 s each on 16 vCPUs (AMD EPYC, Intel Xeon).", "LAK ground state, with core levels and field gradients, in VASP (162 atoms): 521 s on 16 vCPUs (AMD EPYC).", "HSE06 ground state, with core levels and field gradients, in VASP (162 atoms): 2,506 s on 16 vCPUs (AMD EPYC)."]}